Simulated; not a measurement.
{"formula": "CaInUCl6", "space_group": "P-31c", "property": "refractive index and optical absorption", "method": {"name": "r²SCAN+U by independent particles, moved to HSE06's gap, without excitons, local fields, phonons or spin–orbit coupling", "program": "dft", "known_error": "We have no test on magnets, and in our tests on 54 other crystals with direct gaps over 1.2 eV, it missed the refractive index measured below the gap by 3% on average."}, "notes": ["In a magnet one shift for all transitions is crude, and those within an ion's own shell, which colour many such crystals, are missing. With uranium, spin–orbit coupling could lower the edge by anything from almost nothing to about 1.2 eV, and no value from this spectrum is corrected for that. If p, d or f levels of uranium form a band edge, spin–orbit coupling mixes them, which can brighten a weak or forbidden transition, though not one that parity forbids. r²SCAN+U misplaces the f levels of uranium, so the transitions from or to them are unreliable.", "Spin–orbit coupling, which is left out, splits a partly filled f shell, and may change the gap and this spectrum markedly.", "The onsets share the error of HSE06's gap. We have no test on such magnets, and in our tests on four magnetic dioxides of actinides HSE06 missed the measured gap by 0.3 eV on average.", "The remaining notes are on the crystal's structure and ground state.", "The ground state's moments on uranium are the spins alone, without the orbital moments that spin–orbit coupling brings. The real moments on uranium, and their order, may be quite different, or they may vanish.", "In our tests on UO₂, CeO₂ and CeF₃, the gap in r²SCAN+U was about 1 to 3 eV too narrow (against the measured gaps in Chen and Kaltsoyannis, J. Phys. Chem. C 126, 11426, 2022; Lukens et al., Chemical Science, 2023; and Itoh et al., Journal of Luminescence, 2009).", "With spin–orbit coupling a gap in r²SCAN+U is usually too narrow, so it needn't be nearer the real one than the gap without.", "r²SCAN+U can choose the wrong magnetic order, or give one to a crystal that really has none."], "caution": "The crystal's structure or ground state is in some doubt; see the notes after the results.", "values": {"refractive_index_at_long_wavelengths": 1.78, "electronic_permittivity": 3.16, "refractive_index_at_589_nm": 1.83, "refractive_index_at_589_nm_by_polarisation": {"across c": 1.84, "along c": 1.82}, "birefringence_at_long_wavelengths": 0.021, "birefringence_at_589_nm": 0.024, "abbe_number": 16, "onset_of_direct_absorption_at_1_per_μm_eV": 3.09, "onset_above_band_gap_eV": 0.03, "onset_of_direct_absorption_at_10_per_μm_eV": 3.64, "direct_absorption_at_589_nm_per_μm": 0, "efficiency_of_an_ideal_solar_cell_0.5_μm_thick_by_direct_absorption_percent": 3.6}, "structure": {"cell": {"a": 7.248, "c": 13.23}, "sites": [["Ca", "2c", "1/3", "2/3", 0.25], ["In", "2b", 0, 0, 0], ["U", "2d", "2/3", "1/3", 0.25], ["Cl", "12i", 0.0037, 0.3706, 0.1344]], "relaxed_in": "r²SCAN+U (U = 1 eV on uranium)", "starting_structure": "a calculated one from the Alexandria database"}, "ground_state": {"method": "r²SCAN+U", "program": "dft", "energy_above_hull_meV_per_atom": 45, "magnetic_order": "ferromagnetic", "kind_of_order_is_decided_in_this_method": false}, "notes_on_the_results": {"notes": ["Every transition is moved up by 0.68 eV, which makes the least direct gap 3.06 eV, as in HSE06. That is also its band gap.", "The transition across r²SCAN+U's least direct gap, at M, is weak: its Kane energy 2|p|²/m is 0.15 eV, as a mean over polarisations (0.12 across c and 0.20 along c). That is summed over the 6 transitions within about 0.03 eV of the lowest. The first transition at that point whose mean Kane energy is 1 eV or more lies 2.20 eV higher.", "The polarisations' onsets lie close together: their spread, from where one reaches 1 per μm to where all do, is 0.01 eV.", "Up to 10 eV, the mean ε₂, smoothed by 0.1 eV, has peaks of 0.90 at 3.5 eV, 3.6 at 5.5 eV and 3.9 at 7.4 eV.", "Sunlight (AM1.5G) offers 1.6 mA/cm² above the band gap of 3.06 eV, of which a film 500 nm thick on a mirror, with no reflection at its front, absorbs 1.4. With only the radiative loss of a perfect absorber with that gap, a film's efficiency would be 3.6%.", "The remaining notes are on the crystal's structure and ground state.", "The magnetic order is undecided, since the lowest states are too close to rank with confidence. The spins lie 7.2 Å or more apart and hardly couple, so they would be paramagnetic at all but the lowest temperatures.", "The gap depends on the order: in r²SCAN+U and on the same k-points, another state, with opposed spins and no net moment, has a gap that is 0.07 eV wider."]}, "run_times": {"this_property": ["HSE06 single point with band energies (18 atoms, 18 k-points, bands at 3 k-points, spin-polarised): 6.4 min on 16 vCPUs (Intel Xeon).", "HSE06 single point with band energies (18 atoms, 18 k-points, bands at 3 k-points, spin-polarised): 3.0 min on 32 vCPUs (Intel Xeon).", "PBEsol+U single point, 6 runs (18 atoms, 2×2×2 k-mesh, spin-polarised): 20 s to 7.8 min each on 4 vCPUs (Intel Xeon), summing to 28 min.", "PBEsol+U search for the lowest filling of the orbitals (18 atoms, 2×2×2 k-mesh, spin-polarised, light settings): 9.6 min on 4 vCPUs (Intel Xeon).", "r²SCAN+U single point with independent-particle optics, 2 runs (18 atoms, 75 k-points, spin-polarised): 57 s (1 k-point for the optics, 70 empty bands) and 15 min (138 empty bands, k·p interpolation between the k-points) on 16 vCPUs (Intel Xeon).", "Together these used 10 vCPU-hours."]}}